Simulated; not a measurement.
{"film": "amorphous In–Ga–Zn oxide (In:Ga:Zn = 1:3:2)", "defect": "an oxygen vacancy", "method": "Plane-wave PAW DFT in VASP 6.6.1, with the potentials In_d, Ga_d_GW, Zn, O and H, at 450 eV, in a periodic amorphous cell of about 72 metal atoms, made self-consistent at the one k-point (¼, ¼, ¼). Each run begins with a rough one in PBEsol, which in a charged cell gives a BRMIX warning, as it starts from neutral atoms. Every run is a single point at a structure that r²SCAN relaxed in our DFT code, in a cell that a learned potential had quenched. A defect's structure is a minimum from a search about one site. It needn't be the lowest there, nor its charge the stable one. The cell has one defect for about 100 O, and a uniform background cancels any charge. Its O are matched to the perfect film's by the least movement, which also names any vacant site, and a distance from the defect is from the nearest of that site and its H. r²SCAN and LAK are meta-GGAs, and HSE06 is a screened hybrid. A shift is a core electron's binding energy, as XPS sees it, less its element's mean in the perfect cell. An initial-state shift has no hole, and is that of the depth of r²SCAN's 1s level, for the metals too. A shift with the hole comes from the cost in total energy of taking an electron from one atom's O 1s, In 3d, Ga 2p or Zn 2p shell and out of the cell, while the valence electrons relax, without spin, and the atoms and the other core electrons are held. That cost less the 1s level's depth is set against its mean over eight O, or two atoms of that metal, drawn at random from the perfect cell, and the difference is added to the initial-state shift. A defect's cell is aligned with the perfect one on the levels of the half of the atoms that lie furthest from the defect. The atoms described are any hydroxyl's O, the nearest metal to any H on metal and, where electrons are trapped, the nearby metal or pair of metals whose spheres gain most s electrons in r²SCAN. Beside an H, those must also match the metals that hold the electrons in our DFT code. If that leaves no O or no metal, the most changed one is added, which is that within 4 Å whose 1s level the defect moves most, up or down. In, Ga and Zn count as bonded to O within 2.65, 2.35 and 2.5 Å, and to H within 2.45, 2.2 and 2.25, and H to O within 1.3.", "film's_making": "The film is modelled by 8 cubic, periodic and stoichiometric cells of 168 atoms, with no surface and no hydrogen of their own. A learned potential cooled each from a melt, at 10 K/ps from 1,900 to 700 K, at no pressure. r²SCAN relaxed the cells to zero pressure, though a cube keeps a shear stress of about 1 GPa, and aged them: it put a vacancy (neutral, and +2) or a proton at each O, or a hydride beside each metal atom, relaxed, undid that and relaxed again, and kept any form that was over 0.04 eV lower with no O–O or metal–metal bond. A wider search can still find lower ones. A sputtered or ALD film isn't made so, and its structure may differ.", "known_errors": "An initial-state shift can have the wrong sign beside a defect: in our first 450 or so defects, r²SCAN's hole added 0.4 to 1.0 eV at a hydroxyl, and took 0.3 to 1.0 eV from a metal with trapped electrons, 0.2 ± 0.1 from a hydride's metal and 0.1 ± 0.2 from an O beside a vacancy. Beside a charged defect that was alone, with no free carriers, the shifts would be roughly 0.2 eV higher for each positive charge and lower for each negative one, which can be 100% of them, and that isn't added. The few drawn atoms leave the zero of the shifts with a hole unsure by about 0.04 eV, or 8% of a shift of 0.5 eV. In five defects' cells, a cutoff of 600 eV or four k-points moved r²SCAN's shifts by at most 0.01 eV, or 2% of their mean size. Between gases, such shifts were within about 5% of those of PySCF with all electrons, though each metal had only two or three gases. No larger cell was tried, and no second code has repeated a film.", "lab_check": "Against hydroxyls' measured O 1s shifts in eight crystalline hydroxides and oxyhydroxides, r²SCAN's were 14% (0.16 eV) off on average, mostly too small, which passes our bar of 25%. LAK's and HSE06's were 12% off. In amorphous InGaZnO₄, ZnGa₂O₄ and ZnAl₂O₄, seven separations of O 1s from a metal's line, less the same in that metal's own oxide, were 92% (0.23 eV) off in r²SCAN, which misses that bar, though the sources themselves scatter by 0.1 to 0.3 eV. The shifts of metal–metal bonds in GaSe and InSe had the right sign and were 33% too small, but are too few for a test. No shift at a vacancy or a hydride was checked.", "series": "XPS shifts: oxygen vacancies in amorphous In–Ga–Zn oxide (In:Ga:Zn = 1:3:2)", "cell": {"name": "cell 7, site 116", "atoms_with_no_defect": "In12 Ga36 Zn24 O96", "side_Å": 12.93, "film's_density_g/cm³": 5.48}, "charge": "+2", "metals_about_the_vacant_site_in_the_perfect_film": "In2Zn2", "atoms_within_4_Å_of_the_defect_or_described_below,_by_their_numbers_in_this_cell,_xyz_in_Å": "the vacant site: 0.00 0.00 0.00; In 4: -1.82 0.37 -0.69; O 134: -1.43 -0.56 1.29; In 2: 0.30 0.21 2.19; O 114: 1.58 -1.25 1.39; O 85: -0.74 2.10 -1.39; Zn 63: 1.24 -2.42 -0.39; O 101: 1.69 1.78 1.48; O 74: -2.42 -1.64 -1.10; O 153: 1.86 0.31 -2.55; Zn 57: 3.15 -0.14 0.60; O 107: -0.87 1.98 2.40; O 89: -0.24 -3.26 0.31; O 83: 2.94 -1.82 -0.83; O 98: -3.23 1.49 0.35; Zn 55: 0.08 3.65 -0.31; Ga 18: -1.49 -3.21 -1.02; Ga 17: 0.63 3.05 2.37; Ga 41: -2.68 2.10 2.02; O 159: -0.24 -3.16 -2.39", "atoms": [{"line": "O 1s of atom 153", "is": "the most changed O within 4 Å", "neighbours_(and_how_many_O_each_metal_has)": "Zn at 1.87 Å (4 O), Zn at 1.97 Å (4 O), In at 2.03 Å (5 O)", "from_the_defect_Å": 3.18, "in_the_perfect_film": "Zn at 1.92 Å (4 O), Zn at 2.03 Å (4 O), In at 2.05 Å (4 O)", "moved_from_there_Å": 0.21, "initial-state_shift_in_r²SCAN_eV": -0.44, "of_which_the_change_from_the_perfect_film_eV": -0.53, "shift_with_the_hole_eV": {"r²SCAN": -0.66, "LAK": -0.68, "HSE06": -0.68}}, {"line": "Zn 2p of atom 63", "is": "the most changed metal within 4 Å", "neighbours": "O at 1.84, 1.86 and 2.16 Å; nearest metal Ga at 2.82 Å", "from_the_defect_Å": 2.75, "in_the_perfect_film": "O at 1.94, 1.96, 1.97 and 2.06 Å; nearest metal Zn at 2.96 Å", "moved_from_there_Å": 0.83, "initial-state_shift_in_r²SCAN_eV": 1.39, "of_which_the_change_from_the_perfect_film_eV": 1.05, "shift_with_the_hole_eV": {"r²SCAN": 1.22, "LAK": 1.25, "HSE06": 1.27}}], "other_atoms_within_4_Å": {"columns": "the atom (and its neighbours), its distance from the defect in Å, its initial-state shift in r²SCAN, and the change in that from the perfect film, in eV", "rows": ["In 4 (5 O) 1.98 0.66 0.51", "O 134 (In3, was In2Zn) 2.00 0.09 0.43", "In 2 (5 O) 2.22 0.56 0.20", "O 114 (InGaZn2) 2.45 0.48 0.42", "O 85 (InGaZn) 2.62 0.37 0.36", "O 101 (InGaZn, was GaZn2) 2.87 -0.18 -0.14", "O 74 (InGa2) 3.12 0.35 0.24", "Zn 57 (4 O) 3.21 0.38 -0.05", "O 107 (InGa2) 3.24 0.17 -0.15", "O 89 (Ga2Zn) 3.28 0.31 0.38", "O 83 (GaZn3) 3.56 0.55 -0.01", "O 98 (InGa2) 3.57 -0.13 -0.23", "Zn 55 (4 O) 3.67 0.65 0.35", "Ga 18 (4 O) 3.69 0.23 0.43", "Ga 17 (4 O) 3.91 -0.20 -0.09", "Ga 41 (4 O) 3.96 0.05 -0.06", "O 159 (InGa2) 3.97 0.34 0.14"]}, "initial-state_shifts_in_r²SCAN_of_the_cell's_95_O": {"mean_change_from_the_perfect_film_of_the_11_within_4_Å_eV": 0.08, "greatest_eV": {"here": 1.1, "at_the_same_sites_in_the_perfect_film": 0.91}, "number_over_+0.8_eV": {"here": 4, "at_the_same_sites_in_the_perfect_film": 1}}, "rough_addition_to_the_shifts_beside_the_defect_if_it_were_alone,_with_no_background_or_free_carriers,_as_a_point_charge_in_the_film's_calculated_static_permittivity_eV": 0.46, "mean_seconds_for_one_hole_on_16_vCPUs,_with_the_last_two_starting_from_r²SCAN's_orbitals": {"the start in PBEsol": 258, "r²SCAN": 472, "LAK": 478, "HSE06": 2538}, "run_times": ["r²SCAN ground state, with core levels and field gradients, in VASP, 2 runs (167 to 168 atoms): 778 to 1,040 s each on 16 vCPUs (Intel Xeon).", "single points with a core hole in r²SCAN, then LAK, then HSE06, in VASP, 2 runs (167 atoms): 3,550 to 3,944 s each on 16 vCPUs (AMD EPYC, Intel Xeon).", "LAK ground state, with core levels and field gradients, in VASP (167 atoms): 529 s on 16 vCPUs (AMD EPYC).", "HSE06 ground state, with core levels and field gradients, in VASP (167 atoms): 3,460 s on 16 vCPUs (Intel Xeon)."]}